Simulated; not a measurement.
{"formula": "MgGa2SiAs4", "space_group": "I-42m", "property": "spin–orbit splittings at the band edges", "method": {"name": "r²SCAN with spin–orbit coupling", "program": "dft", "known_error": "In our tests on 11 semiconductors with no atom heavier than tellurium, r²SCAN's split-off energies were typically 5% under the measured ones (in Carrier and Wei, arXiv:cond-mat/0403409), while its gaps are usually too narrow, and its spin splittings have had only one test against measurement (Sakano et al., arXiv:1205.3005)."}, "notes": ["The bands, and so the gap, were made self-consistent with spin–orbit coupling, with no atom moved.", "The remaining notes are on the crystal's structure and ground state.", "The gap in r²SCAN is typically 20 to 30% too narrow, by our tests."], "values": {"r²SCAN_gap_without_the_coupling_eV": 1.19, "r²SCAN_gap_with_the_coupling_eV": 1.12, "valence_top_at": "Γ", "conduction_bottom_at": "Γ", "valence_split_off_energy_eV": 0.3, "valence_spin_splitting_meV": 1, "valence_spin_splitting_coefficient_α_eV_Å": 0.12, "conduction_spin_splitting_meV": 0, "conduction_spin_splitting_coefficient_α_eV_Å": "under 0.05"}, "structure": {"cell": {"a": 5.769, "c": 11.111}, "sites": [["Mg", "2a", 0, 0, 0], ["Ga", "4d", 0, 0.5, 0.25], ["Si", "2b", 0, 0, 0.5], ["As", "8i", 0.234, 0.234, 0.3751]], "relaxed_in": "r²SCAN", "starting_structure": "a calculated one from the Alexandria database"}, "ground_state": {"method": "r²SCAN", "program": "dft", "energy_above_hull_meV_per_atom": 14, "magnetic_order": "none"}, "notes_on_the_results": {"notes": ["Without the coupling, the valence edge at Γ has three levels within 100 meV. With it, the second pair of levels there lies 72 meV lower than the first, and the third 347 meV lower. That fits one threefold level which the crystal field has split, with a split-off energy of 301 meV, though the levels' orbitals weren't examined.", "Without the coupling, the conduction edge isn't a threefold level that lies clear of the other bands, so it gets no split-off energy.", "Spins at the valence edge: the band's two branches lie within 1 meV of each other. Near Γ they part by 2αk, with a linear coefficient α of 0.12 eV Å across [0 0 1] and next to nothing along it. The spins turn the opposite way to k as k goes round the point, in Dresselhaus's pattern. Their component along any one axis makes up at most 50% of their squared length, with each direction of k weighted by its splitting squared.", "Spins at the conduction edge: the band's two branches lie within 1 meV of each other. Near Γ they have no splitting that is linear in k, or one with a coefficient under 0.05 eV Å."]}, "run_times": {"this_property": ["r²SCAN+SOC single point with band energies (8 atoms, 75 k-points, with a search for the band edges): 92 s on 16 vCPUs (AMD EPYC)."]}}